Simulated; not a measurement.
{"series": "Crystals of M(PMe3)Cl3 (PMe3 is CP(C)C)", "what_changes": "the metal M, or the crystal's form", "about": "These values are gathered from the members' own records, and the series may have further members that aren't given here. A pair of members is compared in the methods that have both. The methods disagree on it if two put it in opposite orders, each by more than any stated margin, and it's otherwise too close to tell if one is within that margin. Signs are counted likewise. A percentage is null where the mean size is within the margin. Agreement between methods doesn't show that they're right.", "quantities": [{"quantity": "the static energy of sublimation, in kJ/mol", "methods_and_checks": ["Plane-wave PAW DFT in VASP 6.6.1, at 520 eV, without spin–orbit coupling. rev-vdW-DF2 relaxed the crystal, with its cell and in its starting symmetry unless a mode at Γ proved clearly unstable, and the free molecule. r²SCAN-D4, r²SCAN+rVV10 and, in all but the dearest crystals, PBE0-D4 are single points on those structures. The compound is taken to stay this crystal and to evaporate whole: melting, other crystal forms, the loss of a ligand and decomposition weren't calculated, so a value doesn't show that it can be sublimed. In a check against measurements, rev-vdW-DF2 met our marks for enthalpies and temperatures, but missed our mark for changes between like compounds. They're mostly halides, carbonyls, cyclopentadienyls and β-diketonates, with no amide or alkoxide. Some vibrations, single points and gases' shapes were redone after its first scores. On 69 measured crystals the enthalpy's mean error was 13% in rev-vdW-DF2, 13% in r²SCAN-D4, 19% in r²SCAN+rVV10 and 11% in PBE0-D4, with biases of +8%, +3%, +17% and +3%. Part of that is the measurements', as two of one compound differ by 13% on average, in the 39 that have several. In rev-vdW-DF2 the change between 92 like pairs was off by 14 kJ/mol (81% of its mean size), with the right sign in 40 of the 53 changes of 10 kJ/mol or more. On 29, the kelvins at which a measured pressure is reached were off by 8%, 12%, 8% and 12%, in that order of methods, and the pressures by a mean 1.0, 1.6, 1.0 and 1.7 powers of ten. For the 16 metal-organics, hypothetical packings included, log10 of the calculated pressure over the measured one averaged +1.2, +1.9, +0.1 and +2.4, and 9 M(acac)3's entropies of sublimation were 12 to 20% too high, which r²SCAN+rVV10's high enthalpies offset. Hypothetical packings were off by 24% in 25 enthalpies and 15% in 6 temperatures, in rev-vdW-DF2. The worst temperature, ZrBr4's, was off by -44%."], "members": [{"member": "Al(PMe3)Cl3 in P2_1/m, COD 7031945", "rev-vdW-DF2": 108.5, "r²SCAN-D4": 99.3, "r²SCAN+rVV10": 107.7, "PBE0-D4": 105.2}, {"member": "Ga(PMe3)Cl3 in P2_1/m, hypothetical, packed as its analogue in COD 7031945", "rev-vdW-DF2": 120.8, "r²SCAN-D4": 116.0, "r²SCAN+rVV10": 123.1, "PBE0-D4": 123.2}], "agreement": {"margin": 2.0, "all methods": {"on_each_member's_sign": {"agree": 2, "disagree": 0}, "on_each_pair's_order": {"agree": 1, "disagree": 0}}, "r²SCAN-D4 against rev-vdW-DF2": {"on_each_member's_sign": {"agree": 2, "disagree": 0}, "on_each_pair's_order": {"agree": 1, "disagree": 0}, "mean_difference": -7.0, "mean_absolute_difference_as_percent_of_the_mean_size": 6.1, "mean_absolute_difference_in_changes_between_members_as_percent_of_their_mean_size": 35.8}, "r²SCAN+rVV10 against rev-vdW-DF2": {"on_each_member's_sign": {"agree": 2, "disagree": 0}, "on_each_pair's_order": {"agree": 1, "disagree": 0}, "mean_difference": 0.75, "mean_absolute_difference_as_percent_of_the_mean_size": 1.4, "mean_absolute_difference_in_changes_between_members_as_percent_of_their_mean_size": 25.2}, "PBE0-D4 against rev-vdW-DF2": {"on_each_member's_sign": {"agree": 2, "disagree": 0}, "on_each_pair's_order": {"agree": 1, "disagree": 0}, "mean_difference": -0.45, "mean_absolute_difference_as_percent_of_the_mean_size": 2.5, "mean_absolute_difference_in_changes_between_members_as_percent_of_their_mean_size": 46.3}}}, {"quantity": "the temperature at which the crystal's vapour pressure is 133 Pa, in K", "methods_and_checks": ["Plane-wave PAW DFT in VASP 6.6.1, at 520 eV, without spin–orbit coupling. rev-vdW-DF2 relaxed the crystal, with its cell and in its starting symmetry unless a mode at Γ proved clearly unstable, and the free molecule. r²SCAN-D4, r²SCAN+rVV10 and, in all but the dearest crystals, PBE0-D4 are single points on those structures. The compound is taken to stay this crystal and to evaporate whole: melting, other crystal forms, the loss of a ligand and decomposition weren't calculated, so a value doesn't show that it can be sublimed. Every method shares rev-vdW-DF2's harmonic vibrations. The crystal has no thermal expansion or disorder, which overstates the entropy of sublimation and the pressure. The gas is ideal, with one conformer and any mirror image. Above its melting point the real pressure is the liquid's, which is lower. In a check against measurements, rev-vdW-DF2 met our marks for enthalpies and temperatures, but missed our mark for changes between like compounds. They're mostly halides, carbonyls, cyclopentadienyls and β-diketonates, with no amide or alkoxide. Some vibrations, single points and gases' shapes were redone after its first scores. On 69 measured crystals the enthalpy's mean error was 13% in rev-vdW-DF2, 13% in r²SCAN-D4, 19% in r²SCAN+rVV10 and 11% in PBE0-D4, with biases of +8%, +3%, +17% and +3%. Part of that is the measurements', as two of one compound differ by 13% on average, in the 39 that have several. In rev-vdW-DF2 the change between 92 like pairs was off by 14 kJ/mol (81% of its mean size), with the right sign in 40 of the 53 changes of 10 kJ/mol or more. On 29, the kelvins at which a measured pressure is reached were off by 8%, 12%, 8% and 12%, in that order of methods, and the pressures by a mean 1.0, 1.6, 1.0 and 1.7 powers of ten. For the 16 metal-organics, hypothetical packings included, log10 of the calculated pressure over the measured one averaged +1.2, +1.9, +0.1 and +2.4, and 9 M(acac)3's entropies of sublimation were 12 to 20% too high, which r²SCAN+rVV10's high enthalpies offset. Hypothetical packings were off by 24% in 25 enthalpies and 15% in 6 temperatures, in rev-vdW-DF2. The worst temperature, ZrBr4's, was off by -44%."], "members": [{"member": "Al(PMe3)Cl3 in P2_1/m, COD 7031945", "rev-vdW-DF2": 401.0, "r²SCAN-D4": 365.0, "r²SCAN+rVV10": 398.0, "PBE0-D4": 388.0}, {"member": "Ga(PMe3)Cl3 in P2_1/m, hypothetical, packed as its analogue in COD 7031945", "rev-vdW-DF2": 442.0, "r²SCAN-D4": 423.0, "r²SCAN+rVV10": 451.0, "PBE0-D4": 451.0}], "agreement": {"margin": 5.0, "all methods": {"on_each_member's_sign": {"agree": 2, "disagree": 0}, "on_each_pair's_order": {"agree": 1, "disagree": 0}}, "r²SCAN-D4 against rev-vdW-DF2": {"on_each_member's_sign": {"agree": 2, "disagree": 0}, "on_each_pair's_order": {"agree": 1, "disagree": 0}, "mean_difference": -27.5, "mean_absolute_difference_as_percent_of_the_mean_size": 6.5, "mean_absolute_difference_in_changes_between_members_as_percent_of_their_mean_size": 41.5}, "r²SCAN+rVV10 against rev-vdW-DF2": {"on_each_member's_sign": {"agree": 2, "disagree": 0}, "on_each_pair's_order": {"agree": 1, "disagree": 0}, "mean_difference": 3.0, "mean_absolute_difference_as_percent_of_the_mean_size": 1.4, "mean_absolute_difference_in_changes_between_members_as_percent_of_their_mean_size": 29.3}, "PBE0-D4 against rev-vdW-DF2": {"on_each_member's_sign": {"agree": 2, "disagree": 0}, "on_each_pair's_order": {"agree": 1, "disagree": 0}, "mean_difference": -2.0, "mean_absolute_difference_as_percent_of_the_mean_size": 2.6, "mean_absolute_difference_in_changes_between_members_as_percent_of_their_mean_size": 53.7}}}]}